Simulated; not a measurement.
{"formula": "Ni7SbAs2", "space_group": "I4/mmm", "property": "relaxed structure and formation energy", "method": {"name": "r²SCAN", "program": "dft", "known_error": "On compounds other than oxides and halides in our tests, it missed measured formation enthalpies by 0.06 eV per atom and volumes by 1.6% on average. Its competing phases and elements may have used any of our builds. Put on one zero, their energies agreed within 0.13 meV per atom in nine of ten, but about one magnetic run in fifty ended in another state."}, "notes": ["A learned potential took the relaxation's first steps, and DFT finished it. No distortion of lower symmetry was looked for, except any that an order of spins or orbitals brings, so the crystal may be unstable against one.", "The values with spin–orbit coupling rest on a further run, with no atom moved. All the others leave it out.", "The hull is built from a list of measured and predicted phases of these elements, in the same method. Most of those were relaxed by a learned potential and then loosely by DFT, which in a few left the potential's cell as it was.", "In our tests the cohesive energies of 22 transition metals missed by 0.4 eV per atom on average, and a compound carries its elements' errors in proportion.", "The states at the Fermi level are averaged over about 0.1 eV.", "A label such as Ni1 counts that element's sites, in the structure's order.", "Our list of phases has no other structure of this formula, so none was compared."], "structure": {"cell": {"a": 3.801, "c": 17.921}, "sites": [["Ni", "2a", 0, 0, 0], ["Ni", "4d", 0, 0.5, 0.25], ["Ni", "8g", 0, 0.5, 0.0987], ["Sb", "2b", 0, 0, 0.5], ["As", "4e", 0, 0, 0.173]], "relaxed_in": "r²SCAN", "before_relaxation": {"source": "a calculated one from the Alexandria database", "space_group": "I4/mmm", "cell": {"a": 3.83, "c": 18.23}, "sites": [["Ni", "2a", 0, 0, 0], ["Ni", "4d", 0, 0.5, 0.25], ["Ni", "8g", 0, 0.5, 0.0992], ["Sb", "2b", 0, 0, 0.5], ["As", "4e", 0, 0, 0.1734]]}}, "values": {"formation_energy_eV_per_atom": -0.184, "energy_above_hull_meV_per_atom": 20, "cohesive_energy_eV_per_atom": 4.27, "band_gap_eV": 0.0, "states_at_fermi_level_per_eV_per_atom": 0.66, "unenhanced_sommerfeld_coefficient_mJ_per_K2_per_mol_of_atoms": 1.56, "density_g_per_cm3": 8.75, "volume_Å3_per_atom": 12.95, "magnetic_order": "none", "formation_energy_with_spin_orbit_eV_per_atom": -0.182, "band_gap_with_spin_orbit_eV": 0.0, "states_at_fermi_level_with_spin_orbit_per_eV_per_atom": 0.66, "dimensions_of_bonding": 3, "is_polar": false, "nearest_neighbours_Å": {"Ni–As": 2.32, "Ni–Ni": 2.6, "Ni–Sb": 2.6}, "neighbours": {"Ni1": "8 Ni at 2.60 Å and 4 Sb at 2.69 Å [cuboctahedron]", "Ni2": "4 As at 2.35 Å and 6 Ni (4 at 2.69 and 2 at 2.71 Å) [NiAs₄ tetrahedron]", "Ni3": "2 As at 2.32 Å (110° apart), 7 Ni (2 at 2.60, 4 at 2.69 and 1 at 2.71 Å) and 2 Sb at 2.60 Å", "Sb": "12 Ni (8 at 2.60 and 4 at 2.69 Å) [cuboctahedron]", "As": "8 Ni (4 at 2.32 and 4 at 2.35 Å) [AsNi₈ cube]"}, "shortest_distances_of_other_pairs_Å": {"Sb–Sb": 3.8}, "lowest_mixture_of_other_formulas": [{"formula": "Ni12As5", "space_group": "I4/m", "share_of_atoms": 0.68, "formation_energy_eV_per_atom": -0.224, "structure_is_by_analogy": true}, {"formula": "NiSb", "space_group": "P6_3/mmc", "share_of_atoms": 0.2, "formation_energy_eV_per_atom": -0.255, "structure_is_from": "the Materials Project"}, {"formula": "Ni", "share_of_atoms": 0.12}], "energy_above_that_mixture_meV_per_atom": 20}, "notes_on_the_results": {"notes": ["Through its 4 As, Ni2 shares edges with 6 Ni, and corners with 16 Ni (Ni–As–Ni 108 to 179°). Through its 2 As, Ni3 shares an edge with 1 Ni, and corners with 12 Ni (Ni–As–Ni 71 to 179°). That count leaves out Sb.", "The formation energy is relative to ferromagnetic fcc Ni, rhombohedral Sb and black As (not its usual form).", "The relaxed crystal is itself among the listed phases, one from Alexandria.", "No lower state came from starting with parallel or opposed spins. The first, coarse run had moments, which died in the relaxation."]}, "run_times": {"relaxation_and_ground_state": ["The learned potential PET-OMat, first guess at the structure, which DFT may not use (10 atoms): 9 s on 4 vCPUs (AMD EPYC).", "r²SCAN single point, 11 runs: from 8 s (10 atoms, 243 k-points, light settings) to 45 s (20 atoms, 128 k-points, spin-polarised, light settings) on 4 vCPUs (AMD EPYC), summing to 3.1 min.", "r²SCAN single point (20 atoms, 128 k-points, spin-polarised, light settings): 17 s on 16 vCPUs (AMD EPYC).", "r²SCAN relaxation, 2 runs (10 atoms, 288 k-points, spin-polarised, 6 steps): 16 to 20 s each on 16 vCPUs (AMD EPYC).", "r²SCAN single point with band energies (10 atoms, 400 k-points, bands at 157 k-points): 9 s on 16 vCPUs (AMD EPYC).", "r²SCAN single point with density of states (10 atoms, 144 k-points, 1,152-point k-mesh for the density of states): 14 s on 4 vCPUs (AMD EPYC).", "r²SCAN+SOC single point with density of states (10 atoms, 144 k-points, 1,152-point k-mesh for the density of states): 26 s on 16 vCPUs (AMD EPYC).", "Together these used 37 vCPU-minutes."]}}